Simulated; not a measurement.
{"formula": "Ca2Bi2Se5", "space_group": "P-3m1", "property": "point defect", "of": {"defect": "interstitial H"}, "method": {"name": "DD-RSH-CAM supercell at one k-point, with the atoms held where r²SCAN+rVV10 left them after a search in PBEsol, and corrected for its size", "program": "VASP 6.6.1, with our DFT code for the band gap and the permittivities, and pydefect 0.10.1 for the correction", "known_error": "Hydrogen's levels were 0.13 eV from measured ones on average in eight semiconductors."}, "notes": ["Charges from +1 to −1 were calculated, in a supercell of 63 atoms whose images lie 11.0 Å apart. There, at one mean-value k-point, away from Γ, VASP relaxed eleven defect structures with PBEsol, and then, with r²SCAN+rVV10, the best at each charge that the defect held. A relaxation stops, often at its first step in the second functional, once it is predicted to gain under 4 meV more in the first or 8 meV in the second, and that gain is counted. One that runs out of steps may have up to 50 meV left. The size correction (after Kumagai and Oba) uses a static permittivity of 12 to 37 by axis.", "VASP then ran DD-RSH-CAM on four of the defect's structures and on the perfect cell, with the atoms held. Those are the states that were stable in r²SCAN or might become so, and the hybrid hasn't tested any other charge. The valence-band top is the perfect cell's highest level, moved by r²SCAN's step from its k-point to the true top, and the gap of 1.5 eV is DD-RSH-CAM's by our DFT code. These values leave out spin–orbit coupling, which narrows the ground state's gap by 0.69 eV. DD-RSH-CAM's share of exact exchange falls from 100% at short range to 11% at long range, which is the inverse of the crystal's electronic permittivity, and is half way between at 0.4 Å.", "Only its likeliest places were calculated, so a lower one may have been missed. Only the nearest neighbours are listed, so longer bonds may be left out.", "The remaining notes are on the crystal's structure and ground state.", "The ground state's two gaps alone don't show whether spin–orbit coupling has inverted the bands.", "Without spin–orbit coupling, the gap in r²SCAN+rVV10 of a compound of Pb, Bi or Po can be far wider than the real one, as it is in PbTe and Bi₂Te₃.", "With spin–orbit coupling a gap in r²SCAN+rVV10 is usually too narrow, unless the bands are inverted, so it needn't be nearer the real one than the gap without."], "structure": {"cell": {"a": 4.163, "c": 16.638}, "sites": [["Ca", "2d", "1/3", "2/3", 0.1027], ["Bi", "2c", 0, 0, 0.3227], ["Se", "1a", 0, 0, 0], ["Se", "2d", "1/3", "2/3", 0.4147], ["Se", "2d", "1/3", "2/3", 0.7955]], "relaxed_in": "r²SCAN+rVV10", "starting_structure": "a calculated one, made by putting other elements into a structure from the Materials Project or the Crystallography Open Database and relaxing it with the learned potential PET-OMat"}, "values": {"host_band_gap_eV": 1.53, "stable_charges": [1, -1], "transition_levels": [{"charges": "+1/-1", "above_valence_band_eV": 1.22, "below_conduction_band_eV": 0.3}]}, "ground_state": {"method": "r²SCAN+rVV10", "program": "our DFT code", "energy_above_hull_meV_per_atom": 15, "magnetic_order": "none"}, "notes_on_the_results": {"notes": ["As the Fermi level rises through the gap, the defect's charge goes from +1 to −1. (+1/−1) lies 1.22 eV above the valence-band top and 0.30 eV below the conduction-band bottom. It takes more than one electron at once (negative U), and there the charge 0 lies 0.30 eV higher by a hydrogen-like estimate.", "Counting from the valence-band top, the study from r²SCAN+rVV10's energies, in HSE06's gap of 1.4 eV, has (+1/−1) at 1.06 eV. That puts (+1/−1) 0.38 eV below HSE06's conduction-band bottom.", "At a charge of +1, it has 1 Se at 1.56 Å. At a charge of −1, it has 1 Bi at 1.81 Å, and one Bi atom has moved 0.9 Å towards it."]}, "run_times": {"this_property": ["Our DFT code, r²SCAN DFPT permittivity and Born charges with their ground state (9 atoms, 144 k-points, further k-points of its own for the field's response): 68 s on 4 vCPUs (Intel Xeon 6975P-C).", "Our DFT code, RPA@r²SCAN dielectric matrix at one q-point with its ground state (9 atoms, 4 k-points, 1,042 empty bands, 150 eV screening cutoff): 23 s on 16 vCPUs (Intel Xeon).", "Our DFT code, DD-RSH-CAM single point (9 atoms, 98 k-points): 2.3 min on 16 vCPUs (Intel Xeon).", "Our DFT code, r²SCAN single point, 2 runs (9 atoms): 6 s (36 k-points) and 13 s (225 k-points) on 4 vCPUs (AMD EPYC).", "Our DFT code, r²SCAN single point with band energies, 2 runs (9 atoms, 36 k-points): 7 s (bands at 5 k-points) and 18 s (bands at 59 k-points) on 4 vCPUs (AMD EPYC).", "Our DFT code, HSE06 single point (9 atoms, 98 k-points): 47 s on 16 vCPUs (AMD EPYC).", "Our DFT code, r²SCAN single point with band energies (9 atoms, 98 k-points, bands at 4 k-points): 9 s on 4 vCPUs (AMD EPYC).", "Our DFT code, r²SCAN DFPT Γ-point phonons, permittivity and Born charges with their ground state (9 atoms, 144 k-points, further k-points of its own for the field's response): 55 s on 16 vCPUs (AMD EPYC).", "pydefect, finite-size charge corrections, 19 runs: 2 to 4 s each on 4 vCPUs (AMD EPYC), summing to 60 s.", "Its runs, timed or not, include those on the perfect crystal, and the semilocal search for the defect's structures."]}}